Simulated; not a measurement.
{"formula": "CsK2Mg3H9", "space_group": "R-3m", "property": "band gap", "method": {"name": "HSE06, without phonons or spin–orbit coupling, but for the values that name the coupling", "program": "dft", "known_error": "In our tests on 150 semiconductors to which it gave 1 to 4 eV, HSE06 missed the measured gap by 0.3 eV on average, and was up to about 1 eV too narrow in ionic ones."}, "notes": ["Coordinates of k are in the reciprocal axes of the conventional cell."], "structure": {"cell": {"a": 5.966, "c": 21.981}, "sites": [["Cs", "3a", 0, 0, 0], ["K", "6c", 0, 0, 0.2138], ["Mg", "3b", 0, 0, 0.5], ["Mg", "6c", 0, 0, 0.3791], ["H", "9e", 0.5, 0, 0], ["H", "18h", 0.1434, 0.8566, 0.558]], "relaxed_in": "r²SCAN", "starting_structure": "a calculated one, made by putting other elements into a structure from the Materials Project or the Crystallography Open Database and relaxing it with the learned potential PET-OMat"}, "values": {"band_gap_eV": 3.68, "gap_type": "indirect", "valence_top_at": "zone-boundary point k = (0.5, 0, 0.5)", "conduction_bottom_at": "zone-boundary point k = (0, 0, 1.5)", "least_direct_gap_eV": 4.19, "least_direct_gap_at": "zone-boundary point k = (0, 0, 1.5)", "band_gap_with_spin_orbit_eV": 3.68}, "ground_state": {"method": "r²SCAN", "program": "dft", "energy_above_hull_meV_per_atom": 34, "band_gap_eV": 3.27, "magnetic_order": "none"}, "notes_on_the_results": {"notes": ["Spin–orbit coupling doesn't change the gap in r²SCAN on this structure, and so is taken not to change HSE06's."]}, "run_times": {"this_property": ["HSE06 single point with band energies (15 atoms, 25 k-points, bands at 2 k-points): 10 s on 16 vCPUs (Intel Xeon).", "r²SCAN+SOC single point with band energies (15 atoms, 50 k-points, with a search for the band edges over many further k-points): 9 s on 16 vCPUs (Intel Xeon).", "Together these used 5.1 vCPU-minutes.", "Of these, the runs added for a study of the band edges with spin–orbit coupling (methods run: r²SCAN+SOC) used 2.4 vCPU-minutes.", "A calculation may also rest on runs that weren't added for it."]}}